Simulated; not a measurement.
{"formula": "Ag2HgGeS4", "space_group": "I-42m", "property": "point defect", "of": {"defect": "Ag on Hg's site"}, "method": {"name": "DD-RSH-CAM supercell at one k-point, with the atoms held where r²SCAN left them after a search in PBEsol, and corrected for its size", "program": "VASP 6.6.1, with our DFT code for the band gap and the permittivities, and pydefect 0.10.1 for the correction"}, "notes": ["Those differ slightly, which adds to the error of any difference between the runs, and can by itself fail a check.", "Charges from +3 to −3 were calculated, in a supercell of 48 atoms whose images lie 10.6 Å apart. There, at one mean-value k-point, away from Γ, VASP relaxed 23 defect structures with PBEsol, and then, with r²SCAN, the best at each charge that the defect held. A relaxation stops, often at its first step in the second functional, once it is predicted to gain under 4 meV more in the first or 8 meV in the second, and that gain is counted. One that runs out of steps may have up to 50 meV left. The size correction (after Kumagai and Oba) uses a static permittivity of 10.2 to 15.4 by axis, from our DFT code's perturbation theory with r²SCAN. That functional gives this crystal a direct gap of only 0.55 eV, so the permittivity is a rough one, from a coarse k-mesh that avoids the points of high symmetry.", "The remaining notes are on the crystal's structure and ground state.", "r²SCAN puts Cu's and Ag's filled d levels too high, so such a compound's gap is typically 0.6 to 1.1 eV too narrow, and can close."], "caution": "Some of these results are doubtful; see the notes after them.", "values": {"stable_charges": null, "transition_levels": null}, "structure": {"cell": {"a": 5.627, "c": 11.701}, "sites": [["Ag", "4d", 0, 0.5, 0.25], ["Hg", "2a", 0, 0, 0], ["Ge", "2b", 0, 0, 0.5], ["S", "8i", 0.2232, 0.2232, 0.3837]], "relaxed_in": "r²SCAN", "starting_structure": "a calculated one from the Alexandria database"}, "ground_state": {"method": "r²SCAN", "program": "our DFT code", "energy_above_hull_meV_per_atom": 11, "magnetic_order": "none"}, "notes_on_the_results": {"notes": ["VASP then ran DD-RSH-CAM on four of the defect's structures and on the perfect cell, with the atoms held. Those are the states that were stable in r²SCAN or might become so, with any other spin that lay lowest in PBEsol but that neither of the two could hold, and the hybrid hasn't tested any other charge. The valence-band top is the perfect cell's highest level, moved by r²SCAN's step from its k-point to the true top, and the gap of 1.6 eV is DD-RSH-CAM's by our DFT code. These values leave out spin–orbit coupling, which narrows the ground state's gap by 0.03 eV. DD-RSH-CAM's share of exact exchange falls from 100% at short range to 13% at long range, which is the inverse of the crystal's electronic permittivity, and is half way between at 0.4 Å.", "Its levels in DD-RSH-CAM aren't settled, since at a charge of 0 a carrier has a wide orbital, which in so small a cell gains up to 0.2 eV too much by exchange with itself.", "Counting from the valence-band top, the study from r²SCAN's energies, in HSE06's gap of 1.2 eV, has (0/−1) shallow, about 0.048 eV from the valence-band top by a hydrogen-like model.", "These further numbers aren't settled. By DD-RSH-CAM's own states, at +2, +1, 0 and −1, (+1/0) lies 0.13 eV above the valence-band top, and (0/−1) lies 0.28 eV above the valence-band top. The energy of so spread a hole depends on the cell. At its one k-point, the perfect crystal's highest filled level lies 0.08 eV below the valence-band top, and the hole gains up to 0.23 eV by exchange with itself.", "The remaining notes are on the crystal's structure and ground state.", "The crystal lies 11 meV per atom above another structure of this formula, one from the Materials Project in space group Pc."], "on_the_method": {"known_error": "This sort of defect wasn't checked systematically, but donors' levels deeper than 0.1 eV were 0.4 eV from measured ones on average, and anion vacancies' 0.2 eV."}}, "run_times": {"this_property": ["Our DFT code, r²SCAN DFPT permittivity and Born charges with their ground state (8 atoms, 200 k-points, further k-points of its own for the field's response): 34 s on 16 vCPUs (AMD EPYC).", "Our DFT code, RPA@r²SCAN dielectric matrix at one q-point with its ground state (8 atoms, 4 k-points, 773 empty bands, 150 eV screening cutoff): 11 s on 16 vCPUs (Intel Xeon).", "Our DFT code, DD-RSH-CAM single point (8 atoms, 75 k-points): 44 s on 16 vCPUs (Intel Xeon).", "Our DFT code, DD-RSH-CAM's screened stand-in single point with band energies (8 atoms, 75 k-points, bands at 3 k-points): 66 s on 16 vCPUs (Intel Xeon).", "Our DFT code, HSE06 single point with band energies (8 atoms, 75 k-points, bands at 3 k-points): 53 s on 16 vCPUs (AMD EPYC).", "Our DFT code, r²SCAN single point with band energies (8 atoms, 5×5×5 k-mesh, bands at 4 k-points): 11 s on 4 vCPUs (AMD EPYC).", "Our DFT code, r²SCAN DFPT permittivity and Born charges with their ground state (8 atoms, 75 k-points): 4.5 min on 4 vCPUs (AMD EPYC).", "Our DFT code, r²SCAN DFPT Γ-point phonons with their ground state (8 atoms, 75 k-points): 8.2 min on 16 vCPUs (AMD EPYC).", "pydefect, finite-size charge corrections, 26 runs: 2 to 3 s each on 4 vCPUs (AMD EPYC), summing to 57 s.", "Its runs, timed or not, include those on the perfect crystal, and the semilocal search for the defect's structures."]}}